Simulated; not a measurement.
{"formula": "CsLiIrF6", "space_group": "P312", "property": "refractive index and optical absorption", "method": {"name": "r²SCAN by independent particles, moved to HSE06's gap, without excitons, local fields, phonons or spin–orbit coupling", "program": "dft", "known_error": "We have no test on magnets, and in our tests on 54 other crystals with direct gaps over 1.2 eV, it missed the refractive index measured below the gap by 3% on average."}, "notes": ["Spin–orbit coupling, which is left out, may change the gap and this spectrum.", "The onsets share the error of HSE06's gap. In our one test on a magnet of a 4d or 5d metal HSE06's gap was about 2 eV wider than the measured one, and in 44 magnetic insulators of 3d metals it missed by 0.7 eV on average.", "The remaining notes are on the crystal's structure and ground state.", "The magnetic orders were compared without spin–orbit coupling, which is strong on Ir, and can change which is lowest.", "r²SCAN can choose the wrong magnetic order, or give one to a crystal that really has none."], "caution": "Some of these results are doubtful; see the notes after them.", "values": {"refractive_index_at_long_wavelengths": 1.52, "electronic_permittivity": 2.31, "refractive_index_at_589_nm": 1.57, "refractive_index_at_589_nm_by_polarisation": {"across c": 1.58, "along c": 1.54}, "birefringence_at_long_wavelengths": 0.032, "birefringence_at_589_nm": 0.073, "abbe_number": null, "onset_of_direct_absorption_at_1_per_μm_eV": 2.24, "onset_above_band_gap_eV": 0.05, "onset_of_direct_absorption_at_10_per_μm_eV": 6.0, "direct_absorption_at_589_nm_per_μm": 0, "efficiency_of_an_ideal_solar_cell_0.5_μm_thick_by_direct_absorption_percent": 4.5}, "structure": {"cell": {"a": 5.286, "c": 6.632}, "sites": [["Cs", "1a", 0, 0, 0], ["Li", "1d", "1/3", "2/3", 0.5], ["Ir", "1f", "2/3", "1/3", 0.5], ["F", "6l", 0.3735, 0.0151, 0.6632]], "relaxed_in": "r²SCAN", "starting_structure": "a calculated one from the Alexandria database"}, "ground_state": {"method": "r²SCAN", "program": "dft", "energy_above_hull_meV_per_atom": 38, "magnetic_order": "ferromagnetic", "kind_of_order_is_decided_in_this_method": false}, "notes_on_the_results": {"notes": ["Every transition is moved up by 1.62 eV, which makes the least direct gap 2.19 eV, as in HSE06. That is also its band gap.", "The transition across r²SCAN's least direct gap, at M, is forbidden or nearly so: its Kane energy 2|p|²/m is under 0.01 eV. No transition at that point up to 3.0 eV higher has a mean Kane energy of 1 eV.", "The polarisations' onsets lie close together: their spread, from where one reaches 1 per μm to where all do, is 0.04 eV.", "Up to 9 eV, the mean ε₂, smoothed by 0.1 eV, has peaks of 0.25 at 2.3 eV, 1.6 at 6.2 eV, 0.17 at 7.3 eV and 2.1 at 8.8 eV.", "The mean index doesn't rise from 656 nm to 486, where it is 1.54 and 1.51, so it has no Abbe number.", "Sunlight (AM1.5G) offers 10.7 mA/cm² above the band gap of 2.19 eV, of which a film 500 nm thick on a mirror, with no reflection at its front, absorbs 2.7. With only the radiative loss of a perfect absorber with that gap, a film's efficiency would be 4.5%. That is as uncertain as the absorption near the edge.", "The shift exceeds the gap that it corrects, so the strength of the absorption near the edge is uncertain. Where that absorption is strong, the index is uncertain too, even at long wavelengths. In a magnet one shift for all transitions is crude, and those within an ion's own shell, which colour many such crystals, are missing. Its magnetic order, with its orbitals, has less symmetry than the given structure, and so adds to any difference between polarisations. Domains, or warmth, would average that part out. If p, d or f levels of Ir form a band edge, spin–orbit coupling mixes them, which can brighten a weak or forbidden transition, though not one that parity forbids.", "The order of its spins splits polarisations that the given structure makes alike, so the spread of the onsets is unsure, and the birefringence may owe something to that order.", "The remaining notes are on the crystal's structure and ground state.", "The magnetic order is undecided, since the lowest states are too close to rank with confidence.", "A distortion to a lower symmetry strains the crystal by up to 1.9% and shifts atoms by up to 0.07 Å, which is averaged out in the structure that is given.", "Without a U, the gap in r²SCAN of a compound with moments on an open d shell can be several times too narrow."]}, "run_times": {"this_property": ["HSE06 single point with band energies (9 atoms, 48 k-points, bands at 3 k-points, spin-polarised): 72 s on 16 vCPUs (Intel Xeon).", "r²SCAN single point with independent-particle optics (9 atoms, 240 k-points, 120-point k-mesh for the optics, 74 bands, k·p interpolation between the k-points, spin-polarised): 36 s on 16 vCPUs (Intel Xeon).", "r²SCAN single point with independent-particle optics (9 atoms, 240 k-points, 1 k-point for the optics, 18 empty bands, spin-polarised): 51 s on 16 vCPUs (Intel Xeon).", "Together these used 42 vCPU-minutes."]}}